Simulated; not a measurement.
{"formula": "CaMnF4", "space_group": "P4/nbm", "property": "effective masses", "method": {"name": "r²SCAN+U without spin–orbit coupling or phonons, as the bare bands' conductivity masses, averaged over each edge's carriers at 300 K", "program": "The DFT code and BoltzTraP2 26.3.1"}, "notes": ["A carrier's mass is the harmonic mean over directions.", "The distance to the next band is the least at one k-point, among the states within 0.1 eV of the edge.", "The moments are held in their order, which a real crystal may have lost at 300 K. Another order, even of nearly the same energy, can halve or double a heavy mass.", "These masses can depend strongly on the U, and with the same U two codes differed by a quarter in one of our tests. Real carriers in such a crystal may hop as small polarons, which are left out.", "The remaining notes are on the crystal's structure and ground state.", "In our tests on five chlorides and bromides, the gap in r²SCAN with a U was up to 1.5 eV too narrow. We have tested no fluoride, whose gap may be several eV too narrow.", "r²SCAN+U can choose the wrong magnetic order, or give one to a crystal that really has none."], "caution": "Some of these results are doubtful; see the notes after them.", "structure": {"origin_choice": 2, "cell": {"a": 5.39, "c": 5.301}, "sites": [["Ca", "2a", 0.25, 0.25, 0], ["Mn", "2d", 0.75, 0.25, 0.5], ["F", "8m", 0.0399, 0.9601, 0.251]], "relaxed_in": "r²SCAN+U (U = 1.7 eV on Mn)", "starting_structure": "a calculated one from the Alexandria database"}, "values": {"electron_mass_mₑ": 0.56, "electron_masses_by_direction_mₑ": {"in the ab plane": 0.55, "along c": 0.56}, "electron_density_of_states_mass_mₑ": 0.55, "effective_density_of_conduction_states_at_300_K_per_cm3": 1e+19, "conduction_bottom_at": "Γ", "distance_to_the_next_conduction_band_of_its_spin_eV": 1.01, "hole_mass_mₑ": 12, "hole_masses_by_direction_mₑ": {"in the ab plane": 12, "along c": 12}, "hole_density_of_states_mass_mₑ": 15, "effective_density_of_valence_states_at_300_K_per_cm3": 1.5e+21, "valence_top_at": "X", "distance_to_the_next_valence_band_of_its_spin_eV": 0.0}, "ground_state": {"method": "r²SCAN+U", "program": "dft", "energy_above_hull_meV_per_atom": 13, "magnetic_order": "antiferromagnetic"}, "notes_on_the_results": {"notes": ["The remaining notes are on the crystal's structure and ground state.", "The crystal's relaxation moved far from the starting structure.", "The crystal's relaxation began in space group Pnc2 with 12 atoms in the primitive cell, and ended within 0.03 Å of the higher symmetry of space group P4/nbm."], "on_the_method": {"known_error": "We have no test on magnets or on bands as narrow as its holes', whose masses depend strongly on the functional and the U, and whose real carriers often hop as small polarons."}}, "run_times": {"this_property": ["r²SCAN+U single point with band energies, 5 runs (12 atoms, 250 k-points, spin-polarised): from 24 s (bands at 105 k-points) to 54 s (bands at 320 k-points) on 16 vCPUs (AMD EPYC), summing to 3.2 min.", "BoltzTraP2, band interpolation and Boltzmann transport (12 atoms, 8 bands, 577 irreducible k-points): 7 s on 4 vCPUs (AMD EPYC).", "Together these used 51 vCPU-minutes."]}}